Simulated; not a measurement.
{"formula": "C6H5N2Cl", "space_group": "P-1", "property": "electric field gradients and quadrupole couplings", "method": {"name": "r²SCAN+rVV10", "program": "dft", "known_error": "In our tests on 74 crystals, 83 quadrupole couplings of various elements lay typically 10% from the measured ones, and within 25% four times in five, though small ones can be far off."}, "notes": ["The gradients are for atoms at rest. Vzz is the tensor's principal value of largest size. A coupling is the size of eQVzz/h, for the isotope's tabulated quadrupole moment Q (Stone, IAEA, INDC(NDS)-0833, 2021). A site's number counts its element's sites in the structure's order.", "Our tests had no ²H, and no ¹⁴N in a molecule. Where water or a CH₃, NH₃ or NH₄ group turns, a measured coupling is an average, and can be far smaller.", "The remaining notes are on the crystal's structure and ground state.", "In a crystal of molecules, the gap in r²SCAN+rVV10 was typically 35 to 45% narrower than by G₀W₀ in our tests."], "caution": "Some of these results are doubtful; see the notes after them.", "values": {"sites": {"C1": {"Vzz_1e21_V_per_m2": 3.36, "asymmetry": 0.46}, "C2": {"Vzz_1e21_V_per_m2": -2.62, "asymmetry": 0.8}, "C3": {"Vzz_1e21_V_per_m2": -3.55, "asymmetry": 0.95}, "C4": {"Vzz_1e21_V_per_m2": -3.58, "asymmetry": 0.76}, "C5": {"Vzz_1e21_V_per_m2": -3.5, "asymmetry": 0.05}, "C6": {"Vzz_1e21_V_per_m2": 3.36, "asymmetry": 0.35}, "H1": {"Vzz_1e21_V_per_m2": 1.82, "asymmetry": 0.18, "isotope": "2H", "quadrupole_coupling_size_MHz": 0.126, "highest_NQR_line_MHz": 0.1}, "H2": {"Vzz_1e21_V_per_m2": 2.66, "asymmetry": 0.06, "isotope": "2H", "quadrupole_coupling_size_MHz": 0.184, "highest_NQR_line_MHz": 0.141}, "H3": {"Vzz_1e21_V_per_m2": 2.73, "asymmetry": 0.08, "isotope": "2H", "quadrupole_coupling_size_MHz": 0.189, "highest_NQR_line_MHz": 0.145}, "H4": {"Vzz_1e21_V_per_m2": 2.53, "asymmetry": 0.08, "isotope": "2H", "quadrupole_coupling_size_MHz": 0.175, "highest_NQR_line_MHz": 0.135}, "H5": {"Vzz_1e21_V_per_m2": 2.79, "asymmetry": 0.07, "isotope": "2H", "quadrupole_coupling_size_MHz": 0.193, "highest_NQR_line_MHz": 0.148}, "N1": {"Vzz_1e21_V_per_m2": -2.31, "asymmetry": 0.75, "isotope": "14N", "quadrupole_coupling_size_MHz": 1.14, "highest_NQR_line_MHz": 1.07}, "N2": {"Vzz_1e21_V_per_m2": -8.34, "asymmetry": 0.07, "isotope": "14N", "quadrupole_coupling_size_MHz": 4.12, "highest_NQR_line_MHz": 3.17}, "Cl": {"Vzz_1e21_V_per_m2": 3.61, "asymmetry": 0.17, "Vzz_axis": "towards a neighbouring H", "isotope": "35Cl", "quadrupole_coupling_size_MHz": 7.13, "highest_NQR_line_MHz": 3.58}}}, "structure": {"cell": {"a": 6.291, "b": 7.283, "c": 8.121, "alpha": 64.29, "beta": 69.93, "gamma": 76.06}, "sites": [["C", "2i", 0.1102, 0.1821, 0.1339], ["C", "2i", 0.1129, 0.7236, 0.8616], ["C", "2i", 0.1416, 0.6792, 0.5805], ["C", "2i", 0.1991, 0.1631, 0.2741], ["C", "2i", 0.2113, 0.6933, 0.0072], ["C", "2i", 0.2403, 0.6524, 0.7185], ["H", "2i", 0.1493, 0.2145, 0.516], ["H", "2i", 0.2104, 0.1294, 0.0212], ["H", "2i", 0.2298, 0.6323, 0.4626], ["H", "2i", 0.3691, 0.0899, 0.2841], ["H", "2i", 0.4112, 0.5764, 0.7142], ["N", "2i", 0.0715, 0.231, 0.4115], ["N", "2i", 0.2942, 0.6595, 0.1256], ["Cl", "2i", 0.3202, 0.1841, 0.6804]], "relaxed_in": "r²SCAN+rVV10", "starting_structure": "a measured one from the Crystallography Open Database"}, "ground_state": {"method": "r²SCAN+rVV10", "program": "dft", "energy_above_hull_meV_per_atom": 303, "magnetic_order": "none"}, "notes_on_the_results": {"notes": ["By Löwdin's projections, Cl's p orbital along the axis of Vzz holds 1.83 electrons, and the two across it 1.93 each on average. These counts move charge from anions to cations, so they compare only between sites with like neighbours, and to about 0.03 electron. In our tests an imbalance of under 0.2 electron followed the gradient poorly.", "Where the asymmetry is near 1, Vzz's sign and axis say little.", "The remaining notes are on the crystal's structure and ground state.", "Its volume ends 11% smaller than in the measured structure from which it began. The calculation leaves out thermal and zero-point expansion."]}, "run_times": {"this_property": ["r²SCAN+rVV10 single point with electric field gradients (28 atoms, 150 k-points): 12 s on 16 vCPUs (AMD EPYC).", "r²SCAN+rVV10 single point (28 atoms, 150 k-points): 15 s on 16 vCPUs (AMD EPYC).", "Together these used 7.2 vCPU-minutes."]}}